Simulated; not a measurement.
{"formula": "NaPd2PtSi2", "space_group": "Imm2", "property": "electric field gradients and quadrupole couplings", "method": {"name": "r²SCAN", "program": "our DFT code", "known_error": "These runs use's own PAW data, which differ from the ground state's."}, "notes": ["The gradients are for atoms at rest. Vzz is the tensor's principal value of largest size. A coupling is the size of eQVzz/h, for the isotope's tabulated quadrupole moment Q (Stone, IAEA, INDC(NDS)-0833, 2021). A site's number counts its element's sites in the structure's order.", "Spin–orbit coupling is left out, which can move the gradients at and beside Pt. In our tests it moved some heavy elements' by next to nothing, and Bi's in Bi₂Se₃ by over half.", "We haven't compared a gradient at Pt with measurement, so the known error doesn't cover it."], "caution": "Some of these results are doubtful; see the notes after them.", "structure": {"cell": {"a": 7.039, "b": 9.702, "c": 5.744}, "sites": [["Na", "2a", 0, 0, 0], ["Na", "2b", 0, 0.5, 0.4377], ["Pd", "8e", 0.2018, 0.2512, 0.2067], ["Pt", "4c", 0.2856, 0, 0.4506], ["Si", "4d", 0, 0.1494, 0.5068], ["Si", "4d", 0, 0.3074, 0.8805]], "relaxed_in": "r²SCAN", "starting_structure": "a calculated one, made by putting other elements into a structure from the Materials Project or the Crystallography Open Database and relaxing it with the learned potential PET-OMat"}, "values": {"sites": {"Na1": {"Vzz_1e21_V_per_m2": -0.86, "asymmetry": 0.67, "isotope": "23Na", "quadrupole_coupling_size_MHz": 2.17, "highest_NQR_line_MHz": 1.16}, "Na2": {"Vzz_1e21_V_per_m2": 0.79, "asymmetry": 0.53, "isotope": "23Na", "quadrupole_coupling_size_MHz": 2.0, "highest_NQR_line_MHz": 1.05}, "Pd": {"Vzz_1e21_V_per_m2": 3.21, "asymmetry": 0.97, "isotope": "105Pd", "quadrupole_coupling_size_MHz": 51.2, "highest_NQR_line_MHz": 13.6}, "Pt": {"Vzz_1e21_V_per_m2": 9.68, "asymmetry": 0.33, "Vzz_axis": "at 83° to its shortest bond (to Si)"}, "Si1": {"Vzz_1e21_V_per_m2": -3.4, "asymmetry": 0.7}, "Si2": {"Vzz_1e21_V_per_m2": -2.19, "asymmetry": 0.3}}}, "ground_state": {"method": "r²SCAN", "program": "our DFT code", "energy_above_hull_meV_per_atom": 0, "magnetic_order": "none"}, "notes_on_the_results": {"notes": ["By Löwdin's projections in our DFT code, Pt's d orbitals hold 9.09 electrons, and dxy + dx²−y² − (dxz + dyz)/2 − dz² is −0.29, with z along the axis of Vzz. These counts move charge from anions to cations, so they compare only between sites with like neighbours, and to about 0.03 electron. A positive imbalance makes Vzz more positive, but uneven p orbitals, which aren't counted, often outweigh it.", "The gradient at Pd and Pt is what is left of large parts that cancel. In our repeats of gradients over 0.3 × 10²¹ V/m² that passed our other checks, our DFT code's and VASP's sizes differed by over a quarter at 3 of 36 sites of Pd.", "At Na1, Na2, Pd, Si1 and Si2, a coarser mesh of k-points may change the gradient by up to a quarter, or by 0.04 × 10²¹ V/m² where it is small.", "Where the asymmetry is near 1, Vzz's sign and axis say little."]}, "run_times": {"this_property": ["Our DFT code, r²SCAN single point with electric field gradients (12 atoms, 1,152 k-points): 1.9 min on 4 vCPUs (Intel Xeon).", "Our DFT code, r²SCAN single point with electric field gradients on a coarser k-mesh as a check (12 atoms, 576 k-points): 68 s on 4 vCPUs (Intel Xeon).", "Our DFT code, r²SCAN single point (12 atoms, 576 k-points): 10 s on 16 vCPUs (AMD EPYC).", "Together these used 15 vCPU-minutes."]}}